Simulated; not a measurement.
{"formula": "Ru2HfSi", "space_group": "Fm-3m", "property": "point defect", "of": {"defect": "Ru vacancy"}, "method": {"name": "HSE06 supercell at one k-point, with the atoms held where r²SCAN left them after a search in PBEsol, and corrected for its size", "program": "VASP 6.6.1, with our DFT code for the band gap and the permittivities, and pydefect 0.10.1 for the correction"}, "notes": ["Charges from +2 to −2 were calculated, in a supercell of 52 atoms whose images lie 9.7 Å apart. There, at one mean-value k-point, away from Γ, VASP relaxed eleven defect structures with PBEsol, and then, with r²SCAN, the best at each charge that the defect held. A relaxation stops, often at its first step in the second functional, once it is predicted to gain under 4 meV more in the first or 8 meV in the second, and that gain is counted. One that runs out of steps may have up to 50 meV left. The size correction (after Kumagai and Oba) uses a static permittivity of 54. Across a direct gap of only 0.43 eV that permittivity may be too large, and so the correction too small.", "The remaining notes are on the crystal's structure and ground state.", "In an intermetallic compound, boride, carbide or silicide of a transition metal, the gap in r²SCAN can be too wide as well as too narrow."], "caution": "Some of these results are doubtful; see the notes after them.", "values": {"host_band_gap_eV": 0.84, "stable_charges": null, "transition_levels": [{"charges": "0/-1", "above_valence_band_eV": null, "below_conduction_band_eV": null}, {"charges": "-1/-2", "above_valence_band_eV": null, "below_conduction_band_eV": null}]}, "structure": {"cell": {"a": 6.146}, "sites": [["Ru", "8c", 0.25, 0.25, 0.25], ["Hf", "4a", 0, 0, 0], ["Si", "4b", 0.5, 0.5, 0.5]], "relaxed_in": "r²SCAN", "starting_structure": "a calculated one from the Open Quantum Materials Database"}, "ground_state": {"method": "r²SCAN", "program": "our DFT code", "energy_above_hull_meV_per_atom": 0, "magnetic_order": "none"}, "notes_on_the_results": {"notes": ["VASP then ran HSE06 on one of the defect's structures and on the perfect cell, with the atoms held. Those are the states that were stable in r²SCAN or might become so, and the hybrid hasn't tested any other charge. The valence-band top is the perfect cell's highest level, moved by r²SCAN's step from its k-point to the true top, and the gap of 0.8 eV is HSE06's by our DFT code. These values leave out spin–orbit coupling, which narrows the ground state's gap by 0.04 eV.", "As the Fermi level rises through the gap, the defect's charge seems to go from 0 to −1, then −2. (0/−1) isn't settled: at a charge of 0, a further hole may well be held like the one before it, but this method can't show by how much. (−1/−2) isn't settled: at a charge of −1, its hole might trap itself in so polar a crystal, and no distortion that would trap it was calculated. It isn't known whether the defect can turn positive.", "Counting from the valence-band top, the study from r²SCAN's energies, in the same gap, has (0/−1) not settled; (−1/−2) not settled. Not all of that study's levels are settled.", "At a charge of −2, its 4 nearest Hf (at first 2.66 Å away) move about 0.2 Å inwards, its 4 nearest Si (at first 2.66 Å away) move about 0.05 Å outwards, and its 6 nearest Ru (at first 3.07 Å away) move about 0.05 Å outwards."], "on_the_method": {"known_error": "This sort of defect wasn't checked systematically, but donors' levels deeper than 0.1 eV were 0.3 eV from measured ones on average, and anion vacancies' 0.5 eV."}}, "run_times": {"this_property": ["Our DFT code, r²SCAN single point (4 atoms, 6×6×6 k-mesh): 5 s on 4 vCPUs (Intel Xeon).", "Our DFT code, HSE06 single point (4 atoms, 6×6×6 k-mesh): 8 s on 16 vCPUs (Intel Xeon).", "Our DFT code, r²SCAN single point with band energies (4 atoms, 7×7×7 k-mesh, bands at 4 k-points): 5 s on 4 vCPUs (Intel Xeon).", "Our DFT code, r²SCAN DFPT Γ-point phonons, permittivity and Born charges with their ground state (4 atoms, 9×9×9 k-mesh, 14×14×14 k-mesh for the density and further k-points of its own for the field's response): 35 s on 4 vCPUs (AMD EPYC).", "pydefect, finite-size charge corrections, 13 runs: 1 to 3 s each on 4 vCPUs (AMD EPYC), summing to 25 s.", "Its runs, timed or not, include those on the perfect crystal, and the semilocal search for the defect's structures."]}}